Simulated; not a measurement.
{"material": "amorphous SiO₂/largely crystalline HfO₂ with an oxide layer of 75% Ge and 25% Ti", "family": "dipole layers between amorphous silica and largely crystalline hafnia", "design": {"dopant": "Ge", "codopant": "Ti", "share": 25}, "added_cations_1e14_per_cm2": {"Ge": 5.44, "Ti": 1.81}, "method": "Learned potentials made this structure. NEP89 quenched the two films, and PET-MAD relaxed them, and then, with every mass set to 25 u, melted the middle of the stack at 5000 K, held it at 3200 K for 4.5 ps, cooled it to 1400 K in 9 ps and then to 100 K, and relaxed it. r²SCAN at 500 eV (PAW, Γ point, dipole correction) then relaxed it for up to 12 steps, towards 0.12 eV/Å. Atoms tagged 0 stayed where the potentials put them, and those tagged 2 moved as one body. The undoped stacks' and crystalline oxides' values were calculated beforehand in the DFT code, with the same PAW files. A threshold shift is the vacuum step of a blank, which is the same stack with a layer of HfO₂, less this stack's.", "check_against_measurements": "This method missed its check: for six elements, differences between mean shifts were 0.32 V off, where 0.25 was allowed and predicting no change gives 0.44. That supports a large change's direction, and not its size. The other quantities are unchecked. No measured shift was compared for Ge. Measured with Ti alone, in other stacks: about +0.25 V for 1 nm of its oxide (Maeng et al., Applied Physics Letters 96, 082905, 2010).", "limits": "There is no silicon channel, gate metal or fixed charge, and the layer was put at the interface by hand. The potentials have no explicit long-range electrostatics. PET-MAD's energies favour large dipoles more than r²SCAN's do, so it probably exaggerates differences between layers. The slab's free faces can set its gap. The melt's height is fixed by an assumed volume for each oxide, which the added thickness mostly repeats.", "note": "This is one small glass. Its step scatters from glass to glass by 0.6 to 1.2 V, depending on the layer, so only the mean of many is a prediction. A state's shares are as the DFT code divides it among the atoms, and another division would give other shares.", "zero_of_the_shifts": "The blank only adds HfO₂ to HfO₂, which should shift nothing, yet its vacuum step lies 0.26 ± 0.05 V from that of the stack with no layer, for an unknown cause. So the zero of these shifts is unsure by about that much, and those from the blank were mostly more negative than the measured ones. This layer's mean shift is negative from the blank and positive from the stack with no layer, so the calculation doesn't show which way it moves a threshold.", "threshold_shift_of_all_cells_V": {"mean": -0.03, "standard_error": 0.064, "cells": 124, "mean_from_the_stack_with_no_layer": 0.237}, "r2SCAN": {"vacuum_step_hafnia_less_silica_eV": -1.682, "slab_gap_eV": 3.207, "highest_filled_state_shares": {"Si": 0.0, "O": 0.95, "Hf": 0.04, "Ti": 0.01, "Ge": 0.0}, "lowest_empty_state_shares": {"Si": 0.01, "O": 0.21, "Hf": 0.0, "Ti": 0.77, "Ge": 0.01}, "threshold_shift_V": -0.102, "largest_force_left_eV_per_angstrom": 0.111, "dopants": {"Ge": {"effective_coordination_number": 3.97, "oxygen_bond_angstrom": 1.75, "share_of_its_oxygens_on_Si": 0.48, "share_of_its_oxygens_on_Hf": 0.43}, "Ti": {"effective_coordination_number": 4.73, "oxygen_bond_angstrom": 1.932, "share_of_its_oxygens_on_Si": 0.3, "share_of_its_oxygens_on_Hf": 0.4}}, "Si_O_Si_bridges": 39, "oxygens_on_one_Si": 18, "O_O_bonds": 0}, "structure_from_the_learned_potentials": {"cell_angstrom": [10.5, 10.5, 29.0], "elements": "Si Si Si O O Si O Si O O O O O Si O Si O Si O O O Si O O Si O O O O O Si Si Si O Si Si O Si O O O O Si O Si O O O O O Si Si O O O Si Si O O O Si O O Si O O O O O O O O O O Hf O Hf Hf Hf O O Hf O O O O O O Hf Hf O Hf Hf O O Hf Hf O O Hf Hf Hf O O O Hf O Hf O Hf Hf O O O O O Hf O O Hf O O O O O O O O O O Hf O O O O O Hf O O Hf O O O Hf Ti O O Ge O O O O Ge O O O Ti O Ge Ge O O Ge O O O O Ge", "tags": "011111111000010101011101111100100011001111100111110000000001000010010111211122221121122112212122121221212111221211121122111121211211222121222221111111111111111111111111", "positions_angstrom": [[6.223, 4.49, 6.489], [5.448, 4.775, 9.2], [8.656, 2.313, 10.896], [7.074, 4.164, 14.478], [9.116, 9.81, 11.626], [2.521, 5.417, 9.865], [3.86, 5.148, 8.92], [1.645, 7.764, 16.827], [1.113, 4.873, 9.227], [4.187, 0.811, 5.838], [7.568, 8.087, 5.94], [6.368, 3.982, 8.017], [7.666, 4.291, 5.741], [8.232, 3.735, 15.519], [9.73, 7.758, 7.421], [4.47, 9.797, 14.357], [4.166, 2.169, 8.032], [9.628, 0.314, 12.78], [9.373, 4.705, 7.675], [9.709, 1.73, 12.015], [2.524, 1.742, 11.868], [3.376, 0.36, 11.586], [4.89, 8.663, 6.293], [0.499, 10.275, 13.458], [9.195, 8.189, 11.724], [7.517, 3.025, 11.8], [8.25, 7.339, 10.695], [6.546, 9.17, 10.392], [3.679, 10.112, 8.132], [10.27, 10.38, 7.149], [7.258, 10.316, 9.406], [9.988, 9.17, 8.162], [6.169, 7.696, 6.749], [6.127, 0.39, 8.314], [6.832, 7.582, 9.899], [6.081, 3.755, 11.806], [9.416, 6.224, 5.392], [9.2, 7.764, 5.886], [9.504, 3.293, 9.909], [4.33, 5.813, 13.938], [6.388, 5.3, 12.264], [0.244, 7.938, 11.224], [1.514, 8.44, 10.276], [8.571, 9.499, 8.84], [10.389, 3.931, 8.688], [9.751, 3.349, 15.078], [7.869, 1.158, 10.082], [5.459, 3.638, 10.335], [2.372, 7.055, 10.044], [1.452, 4.34, 16.449], [9.216, 4.729, 6.045], [3.746, 9.859, 6.512], [6.428, 7.874, 8.372], [5.076, 3.48, 5.883], [2.205, 9.547, 5.971], [0.645, 10.102, 5.815], [0.906, 2.618, 6.146], [0.977, 9.071, 8.783], [0.717, 1.18, 5.344], [6.126, 6.098, 9.893], [3.995, 2.358, 6.412], [5.842, 6.102, 6.451], [2.51, 2.918, 6.02], [4.596, 0.791, 8.795], [4.402, 0.758, 10.382], [0.59, 2.769, 7.766], [10.373, 3.712, 5.469], [2.412, 9.609, 11.059], [10.183, 8.895, 5.12], [8.25, 4.939, 16.635], [8.464, 0.285, 13.965], [7.666, 2.328, 16.123], [9.731, 4.659, 22.058], [2.94, 9.139, 14.335], [2.94, 5.184, 15.2], [2.858, 5.677, 18.494], [0.982, 0.524, 22.35], [6.231, 8.432, 23.447], [2.727, 3.186, 23.45], [6.231, 9.906, 22.058], [6.058, 0.813, 18.184], [9.938, 2.411, 19.838], [6.23, 1.934, 21.865], [6.306, 6.293, 17.948], [6.512, 3.754, 18.522], [4.479, 1.889, 23.823], [0.981, 1.894, 23.823], [4.458, 0.859, 20.283], [6.147, 2.011, 19.76], [9.731, 3.188, 23.45], [2.732, 9.909, 22.064], [10.097, 7.743, 19.712], [6.228, 3.184, 23.449], [4.38, 4.652, 16.422], [0.981, 7.142, 23.823], [9.734, 8.437, 23.452], [4.533, 9.944, 17.907], [2.731, 1.936, 21.864], [0.572, 6.959, 17.82], [4.48, 0.522, 22.349], [4.478, 5.771, 22.343], [7.87, 10.034, 18.532], [6.234, 7.182, 21.861], [4.712, 6.04, 20.132], [7.977, 1.889, 23.821], [0.613, 0.223, 17.951], [7.752, 10.048, 16.272], [2.716, 1.867, 19.725], [7.982, 7.139, 23.816], [0.98, 5.776, 22.347], [6.221, 7.536, 19.72], [0.977, 4.336, 23.876], [9.278, 1.204, 18.393], [2.961, 8.209, 17.706], [2.284, 3.757, 13.913], [4.479, 4.33, 23.871], [1.056, 4.82, 18.452], [1.281, 3.442, 19.951], [9.737, 1.938, 21.866], [2.732, 8.435, 23.45], [0.869, 6.092, 20.176], [9.59, 4.217, 18.68], [8.436, 7.764, 16.246], [7.638, 0.597, 20.25], [7.979, 4.332, 23.872], [7.891, 5.964, 20.114], [9.733, 9.909, 22.063], [8.057, 8.452, 19.887], [2.752, 4.614, 11.27], [6.23, 4.656, 22.058], [2.824, 7.41, 19.709], [6.258, 8.805, 18.09], [4.482, 7.137, 23.816], [2.73, 7.186, 21.863], [9.741, 7.188, 21.864], [1.269, 8.682, 19.967], [7.98, 5.771, 22.345], [0.848, 0.861, 20.094], [2.728, 4.658, 22.061], [7.98, 0.521, 22.35], [4.483, 9.579, 23.874], [7.979, 9.581, 23.875], [0.983, 9.584, 23.88], [4.72, 4.848, 18.328], [7.642, 8.662, 14.725], [8.672, 7.982, 13.291], [4.544, 10.273, 15.922], [6.004, 5.469, 13.94], [2.062, 1.33, 15.228], [1.074, 9.272, 16.305], [4.438, 8.614, 19.766], [6.623, 6.768, 14.983], [3.098, 3.321, 12.42], [4.188, 3.148, 19.221], [1.027, 2.322, 17.734], [5.941, 9.069, 14.161], [0.874, 2.64, 15.863], [4.297, 0.117, 12.924], [8.558, 0.928, 15.647], [7.939, 4.47, 19.237], [4.858, 3.192, 12.755], [2.722, 0.406, 18.28], [7.383, 6.451, 16.565], [10.264, 0.917, 16.035], [9.791, 9.259, 18.332], [8.022, 3.111, 20.346], [1.983, 6.873, 15.559], [1.616, 10.187, 14.805]]}, "structure_after_r2SCAN": {"cell_angstrom": [10.5, 10.5, 29.0], "elements": "Si Si Si O O Si O Si O O O O O Si O Si O Si O O O Si O O Si O O O O O Si Si Si O Si Si O Si O O O O Si O Si O O O O O Si Si O O O Si Si O O O Si O O Si O O O O O O O O O O Hf O Hf Hf Hf O O Hf O O O O O O Hf Hf O Hf Hf O O Hf Hf O O Hf Hf Hf O O O Hf O Hf O Hf Hf O O O O O Hf O O Hf O O O O O O O O O O Hf O O O O O Hf O O Hf O O O Hf Ti O O Ge O O O O Ge O O O Ti O Ge Ge O O Ge O O O O Ge", "tags": "011111111000010101011101111100100011001111100111110000000001000010010111211122221121122112212122121221212111221211121122111121211211222121222221111111111111111111111111", "positions_angstrom": [[6.223, 4.49, 6.489], [5.424, 4.744, 9.186], [8.652, 2.28, 10.864], [6.841, 4.08, 14.4], [9.089, 9.69, 11.483], [2.52, 5.385, 9.824], [3.839, 5.078, 8.877], [1.455, 7.592, 16.601], [1.092, 4.882, 9.217], [4.187, 0.811, 5.838], [7.568, 8.087, 5.94], [6.368, 3.982, 8.017], [7.666, 4.291, 5.741], [8.058, 3.601, 15.343], [9.73, 7.758, 7.421], [4.41, 9.664, 14.232], [4.166, 2.169, 8.032], [9.585, 0.191, 12.634], [9.373, 4.705, 7.675], [9.714, 1.633, 11.933], [2.462, 1.666, 11.737], [3.354, 0.305, 11.519], [4.89, 8.663, 6.293], [0.438, 10.088, 13.284], [9.2, 8.078, 11.632], [7.523, 2.981, 11.794], [8.242, 7.247, 10.606], [6.541, 9.127, 10.397], [3.679, 10.112, 8.132], [10.27, 10.38, 7.149], [7.246, 10.286, 9.404], [9.988, 9.17, 8.162], [6.169, 7.696, 6.749], [6.127, 0.39, 8.314], [6.802, 7.545, 9.886], [6.062, 3.665, 11.759], [9.416, 6.224, 5.392], [9.2, 7.764, 5.886], [9.502, 3.277, 9.899], [4.125, 5.744, 13.702], [6.319, 5.226, 12.184], [0.256, 7.84, 11.16], [1.525, 8.385, 10.232], [8.571, 9.499, 8.84], [10.389, 3.931, 8.688], [9.571, 3.229, 14.876], [7.838, 1.136, 10.074], [5.468, 3.568, 10.279], [2.401, 7.02, 9.986], [1.277, 4.208, 16.178], [9.216, 4.729, 6.045], [3.746, 9.859, 6.512], [6.428, 7.874, 8.372], [5.076, 3.48, 5.883], [2.205, 9.547, 5.971], [0.645, 10.102, 5.815], [0.906, 2.618, 6.146], [0.977, 9.071, 8.783], [0.717, 1.18, 5.344], [6.04, 6.093, 9.875], [3.995, 2.358, 6.412], [5.842, 6.102, 6.451], [2.51, 2.918, 6.02], [4.596, 0.791, 8.795], [4.429, 0.735, 10.378], [0.59, 2.769, 7.766], [10.373, 3.712, 5.469], [2.429, 9.538, 11.008], [10.183, 8.895, 5.12], [8.099, 4.788, 16.491], [8.376, 0.17, 13.762], [7.491, 2.174, 15.891], [9.561, 4.383, 21.788], [2.901, 8.956, 14.138], [2.769, 5.081, 14.992], [2.682, 5.434, 18.24], [0.812, 0.248, 22.082], [6.061, 8.156, 23.178], [2.557, 2.91, 23.181], [6.061, 9.63, 21.789], [5.958, 0.61, 17.93], [9.758, 2.178, 19.6], [6.061, 1.658, 21.596], [6.097, 6.094, 17.727], [6.343, 3.531, 18.268], [4.309, 1.613, 23.554], [0.811, 1.618, 23.554], [4.306, 0.578, 19.972], [6.002, 1.786, 19.496], [9.561, 2.912, 23.181], [2.562, 9.633, 21.795], [9.96, 7.516, 19.468], [6.058, 2.909, 23.18], [4.235, 4.529, 16.168], [0.811, 6.866, 23.554], [9.564, 8.161, 23.183], [4.394, 9.769, 17.793], [2.561, 1.66, 21.595], [0.405, 6.769, 17.594], [4.311, 0.246, 22.08], [4.309, 5.495, 22.074], [7.756, 9.8, 18.277], [6.064, 6.907, 21.592], [4.534, 5.795, 19.879], [7.807, 1.614, 23.552], [0.466, 0.077, 17.665], [7.689, 9.892, 16.055], [2.552, 1.65, 19.474], [7.812, 6.864, 23.547], [0.81, 5.5, 22.078], [6.064, 7.313, 19.481], [0.807, 4.06, 23.607], [9.117, 1.033, 18.103], [2.767, 8.007, 17.491], [2.166, 3.583, 13.766], [4.309, 4.055, 23.602], [0.895, 4.548, 18.203], [1.114, 3.196, 19.726], [9.567, 1.663, 21.597], [2.562, 8.159, 23.181], [0.697, 5.828, 19.914], [9.438, 3.986, 18.454], [8.299, 7.583, 16.105], [7.516, 0.366, 19.989], [7.809, 4.056, 23.603], [7.705, 5.712, 19.854], [9.563, 9.633, 21.794], [7.918, 8.198, 19.609], [2.743, 4.572, 11.221], [6.06, 4.38, 21.789], [2.652, 7.16, 19.457], [6.107, 8.606, 17.869], [4.312, 6.862, 23.547], [2.56, 6.91, 21.594], [9.572, 6.912, 21.595], [1.12, 8.423, 19.808], [7.81, 5.495, 22.076], [0.679, 0.637, 19.807], [2.558, 4.383, 21.792], [7.811, 0.245, 22.081], [4.313, 9.303, 23.606], [7.81, 9.305, 23.606], [0.813, 9.309, 23.611], [4.549, 4.623, 18.085], [7.56, 8.515, 14.568], [8.658, 7.86, 13.186], [4.441, 10.08, 15.799], [5.791, 5.384, 13.816], [1.968, 1.143, 15.058], [0.926, 9.112, 16.067], [4.272, 8.368, 19.538], [6.415, 6.681, 14.851], [3.06, 3.222, 12.3], [4.036, 2.898, 18.948], [0.907, 2.211, 17.464], [5.883, 8.965, 13.975], [0.756, 2.505, 15.573], [4.228, 0.097, 12.884], [8.435, 0.814, 15.429], [7.78, 4.235, 18.96], [4.81, 3.098, 12.676], [2.542, 0.223, 18.012], [7.212, 6.289, 16.385], [10.142, 0.81, 15.773], [9.705, 9.097, 18.133], [7.846, 2.894, 20.103], [1.761, 6.743, 15.298], [1.574, 9.998, 14.601]]}, "run_times": ["melt and quench of 2 cells with the learned potential PET-MAD, 64 runs (168 atoms): 2,478 to 6,967 s each on 4 vCPUs (AMD EPYC, Intel Xeon).", "r²SCAN relaxation, 127 runs (168 atoms): 91 to 1,007 s each on 16 vCPUs (AMD EPYC, Intel Xeon).", "HSE06 single point, 4 runs (168 atoms): 656 to 1,028 s each on 16 vCPUs (AMD EPYC, Intel Xeon)."]}